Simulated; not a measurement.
{"formula": "Sc3AgN", "space_group": "Pm-3m", "property": "magnetic ground state among collinear orders", "method": {"name": "r²SCAN", "program": "dft", "known_error": "On metals with no moment on V to Ni or in an f shell in our tests, it told rightly whether a magnet has a net moment or is an antiferromagnet in 4 of 7, gave moments to 7 of 18 that have no magnetic order, and made weak magnets' moments several times too large. Its competing phases and elements may have used any of our builds. Put on one zero, their energies agreed within 0.13 meV per atom in nine of ten, but about one magnetic run in fifty ended in another state."}, "notes": ["The moments are spins alone, and a site's is that within a sphere whose radius is about 0.4 of its atom's shortest bond."], "caution": "Some of these results are doubtful; see the notes after them.", "values": {"magnetic_order": "ferromagnetic", "kind_of_order_is_decided_in_this_method": true, "net_moment_μB_per_formula_unit": 1.17, "magnetisation_T": 0.16, "site_moments_μB": {"Sc": 0.14, "Ag": 0.08, "N": -0.04}, "spin_polarisation_at_fermi_level_percent": -62, "list_of_orders": [{"order": "parallel spins", "energy_meV_per_magnetic_atom": 0}, {"order": "no moments", "energy_meV_per_magnetic_atom": 19.2}]}, "structure": {"cell": {"a": 4.422}, "sites": [["Sc", "3c", 0, 0.5, 0.5], ["Ag", "1a", 0, 0, 0], ["N", "1b", 0.5, 0.5, 0.5]], "relaxed_in": "r²SCAN", "starting_structure": "a calculated one from the Open Quantum Materials Database"}, "ground_state": {"method": "r²SCAN", "program": "dft", "energy_above_hull_meV_per_atom": 26}, "notes_on_the_results": {"notes": ["By their coarse meshes of k-points, the list's energies can be several meV off.", "The polarisation is averaged over about 0.1 eV, and is negative since it favours the minority spin.", "The crystal lies 26 meV per atom above another structure of this formula, one from OQMD in space group C2/m.", "The pairs that N bridges at over 140° are Sc–N–Sc at 4.42 Å (180°). DFT often gives a metal weak moments that the real one lacks, so this one's may not be real.", "This is the lowest state found from six collinear starts. The list's distances and energies, per Sc or Ag atom, are from rougher runs with fewer k-points, on the structure relaxed from parallel spins. With the full k-points, and relaxed only where that promised a gain, the best other state lies 19.3 meV per Sc or Ag atom higher."]}}